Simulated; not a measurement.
{"material": "amorphous In₅₉Zn₄₁ oxide", "family": "amorphous oxide semiconductors", "design": {"base": "Zn", "second": "In", "second_percent": 59, "third": null, "third_percent": 0, "fourth": null, "fourth_percent": 0}, "nominal_atomic_percent": {"In": 25.71, "O": 56.43, "Zn": 17.86}, "method": "One cell of this glass, which learned potentials quenched from the melt and DFT then relaxed. One cell's values scatter about the glass's. Springs kept the hot anions from pairing. So fast a quench leaves more disorder than a real glass has, and the composition may really crystallise or unmix. VASP then calculated the cells in r²SCAN+rVV10 at one k-point, without spin. A cell counts as relaxed if no force is over 0.15 eV/Å. A learned potential proposes how the ions follow a strain or a field, and directions in which it slides are pinned. That can leave one cell's modulus a fifth too high. The moduli are Voigt's averages, an upper bound. Neighbours are counted within 1.32 times the cation's usual distance to its three nearest anions, and their means are over the cations. The mean bond length averages each kind of bond's median. The formation energy is from the elements' crystals and molecules, whose runs had their own cutoff and k-meshes, with no correction. The electrons' responses are plain r²SCAN's. ε∞ is from our DFT code, by perturbation theory on a 3×3×3 mesh, with the cells as VASP had relaxed them. The ions' part of κ is VASP's, with Born charges from a finite field at one k-point. The spectrum is VASP's, of independent electrons on a 3×3×3 mesh, with the empty bands raised by HSE06's shift. Tauc's line is fitted where α is 30,000 to 200,000 per cm, and no gap is given where it ends well below the cells' lowest transitions. The index is at 633 nm, from our DFT code's ε∞, with that spectrum's dispersion.", "check_against_measurements": {"summary": "Against measurements on dense films and bulk glasses of oxides and oxynitrides, this method's mean error, and its root-mean-square error in a change, were: density 1% low and 5% (45 cases); Young's modulus 18% low and 21% (29 cases); index 1% high and 3% (34 cases); dielectric constant κ 3% low and 37% (76 cases); Tauc gap 13% low and 23% (31 cases, and 1 with no value). Over amorphous materials of all sorts, they were 1% high and 2% for 50 bond lengths, and 1% high and 13% for 53 coordination numbers. No formation energy or thermal conductivity was compared. Those cases had ε∞ from VASP's finite field at one k-point, so the index and κ with our DFT code's ε∞ haven't been compared with measurements.", "properties": {"density": {"bar": "met", "least_change_taken_as_resolved": "12%"}, "Young's modulus": {"bar": "missed, with an error in a change of 21% (23% among films), against a bar of 11% and 64% for predicting no change", "least_change_taken_as_resolved": "26%"}, "refractive index": {"bar": "missed, with an error in a change of 4.1% among films, against a bar of 3.5% and 19% for predicting no change", "least_change_taken_as_resolved": "7%"}, "dielectric constant κ": {"bar": "missed, with an error in a change of 37% (45% among films), against a bar of 15% and 90% for predicting no change", "least_change_taken_as_resolved": "57%"}, "mean bond length": {"bar": "missed, with an error in a change of 2.7% among films, against a bar of 2% and 22% for predicting no change", "least_change_taken_as_resolved": "4%"}, "mean coordination number": {"bar": "missed, with an error in a change of 13% (15% among films), against a bar of 10% and 69% for predicting no change", "least_change_taken_as_resolved": "17%"}}}, "atoms_in_the_cell": {"In": 26, "O": 57, "Zn": 18}, "density_g_per_cm3": 6.342, "youngs_modulus_gpa": 103.91, "mean_coordination": 4.932, "mean_bond_length_angstrom": 2.093, "formation_energy_ev_per_atom": -1.673, "static_dielectric_constant": 14.134, "refractive_index": 2.239, "bulk_modulus_gpa": 112.067, "shear_modulus_gpa": 38.615, "electronic_dielectric_constant": 4.542, "hse06_gap_between_levels_at_gamma_ev": 2.009, "failures": [], "structure_from_the_learned_potential": {"cubic_cell_side_angstrom": 11.011, "positions_angstrom": {"In": [[6.148, 9.193, 9.492], [5.846, 4.13, 5.792], [9.356, 7.97, 2.991], [10.511, 2.135, 6.174], [0.608, 8.691, 5.307], [7.399, 4.231, 8.863], [8.739, 10.145, 5.926], [3.574, 6.933, 5.776], [8.965, 7.862, 7.769], [0.415, 10.188, 8.621], [9.701, 5.781, 5.412], [0.322, 7.544, 10.728], [9.33, 1.648, 9.081], [6.656, 10.474, 3.02], [7.155, 1.947, 0.905], [2.156, 4.128, 5.462], [1.287, 9.553, 1.87], [1.86, 1.857, 9.1], [2.031, 1.043, 3.504], [5.982, 7.7, 1.606], [8.364, 6.698, 10.627], [3.402, 4.553, 8.882], [9.824, 4.338, 0.939], [10.826, 4.862, 8.345], [5.456, 1.592, 9.086], [3.458, 1.207, 6.48]], "O": [[10.472, 6.521, 7.22], [4.024, 3.14, 5.41], [4.976, 9.351, 2.404], [5.351, 5.155, 9.219], [2.957, 5.377, 7.035], [0.403, 0.527, 2.263], [8.022, 4.913, 4.52], [1.743, 7.448, 1.374], [10.312, 11.008, 10.231], [2.426, 10.957, 8.063], [0.149, 1.333, 8.035], [7.343, 8.534, 0.121], [9.241, 3.582, 8.067], [6.397, 3.048, 7.503], [1.44, 3.913, 8.983], [5.787, 5.681, 1.85], [8.914, 6.276, 1.727], [2.063, 2.031, 0.108], [2.59, 5.812, 4.271], [4.818, 8.364, 8.054], [2.853, 10.848, 1.491], [10.902, 7.012, 4.106], [8.262, 0.057, 1.689], [7.432, 1.74, 9.848], [7.672, 4.708, 10.844], [6.536, 2.515, 4.684], [0.628, 4.569, 1.963], [10.056, 2.621, 10.862], [10.379, 5.739, 10.307], [5.215, 2.686, 0.01], [4.612, 8.065, 10.978], [5.332, 0.461, 7.216], [3.848, 0.467, 4.526], [3.295, 4.985, 0.048], [5.684, 1.172, 2.227], [0.055, 4.18, 5.938], [7.631, 6.427, 8.58], [7.305, 8.269, 3.181], [10.405, 8.805, 1.323], [9.918, 9.707, 4.181], [8.478, 7.682, 5.659], [1.609, 8.745, 9.628], [7.406, 9.364, 7.745], [3.686, 2.477, 8.31], [10.446, 9.413, 6.962], [8.203, 3.346, 2.088], [9.605, 8.333, 9.743], [2.266, 8.384, 6.482], [5.19, 10.837, 10.244], [4.93, 8.481, 5.153], [6.925, 10.619, 5.069], [1.576, 1.91, 5.444], [8.737, 1.007, 6.96], [3.123, 2.625, 2.604], [9.635, 1.719, 4.364], [1.869, 9.609, 3.869], [5.662, 6.138, 6.076]], "Zn": [[5.705, 9.656, 6.56], [3.833, 9.594, 3.995], [8.292, 2.968, 4.003], [1.275, 6.115, 2.9], [0.243, 1.336, 0.539], [9.058, 9.82, 0.203], [2.986, 9.011, 8.2], [6.898, 1.389, 6.3], [6.686, 7.517, 4.977], [7.475, 5.156, 2.581], [4.206, 9.901, 0.618], [3.27, 6.829, 0.373], [9.675, 0.338, 3.057], [3.884, 1.593, 1.036], [5.395, 4.642, 0.226], [5.733, 6.637, 8.023], [2.176, 3.76, 1.165], [4.785, 2.131, 3.74]]}}, "structure_relaxed_by_dft": {"cubic_cell_side_angstrom": 10.993, "positions_angstrom": {"In": [[6.145, 9.176, 9.467], [5.846, 4.121, 5.773], [9.334, 7.956, 3.001], [10.49, 2.146, 6.182], [0.608, 8.666, 5.306], [7.39, 4.22, 8.847], [8.737, 10.151, 5.911], [3.583, 6.924, 5.766], [8.955, 7.858, 7.745], [0.417, 10.154, 8.621], [9.685, 5.767, 5.401], [0.328, 7.524, 10.729], [9.323, 1.641, 9.072], [6.618, 10.467, 3.018], [7.146, 1.948, 0.897], [2.156, 4.121, 5.44], [1.273, 9.539, 1.878], [1.866, 1.834, 9.095], [2.015, 1.043, 3.515], [5.966, 7.699, 1.595], [8.36, 6.689, 10.605], [3.395, 4.541, 8.859], [9.797, 4.331, 0.948], [10.821, 4.87, 8.334], [5.449, 1.589, 9.07], [3.451, 1.205, 6.472]], "O": [[10.462, 6.521, 7.202], [4.02, 3.136, 5.413], [4.952, 9.34, 2.383], [5.344, 5.146, 9.199], [2.949, 5.371, 7.019], [0.396, 0.532, 2.273], [8.001, 4.89, 4.527], [1.756, 7.445, 1.382], [10.307, 10.985, 10.229], [2.427, 10.926, 8.057], [0.152, 1.32, 8.027], [7.34, 8.519, 0.117], [9.237, 3.579, 8.045], [6.385, 3.044, 7.49], [1.438, 3.884, 8.945], [5.756, 5.681, 1.853], [8.89, 6.267, 1.731], [2.061, 2.036, 0.115], [2.607, 5.806, 4.254], [4.822, 8.351, 8.023], [2.829, 10.832, 1.476], [10.887, 6.993, 4.099], [8.229, 0.062, 1.688], [7.424, 1.726, 9.828], [7.656, 4.7, 10.829], [6.523, 2.496, 4.67], [0.616, 4.557, 1.969], [10.018, 2.613, 10.856], [10.37, 5.721, 10.301], [5.208, 2.689, 10.993], [4.621, 8.055, 10.929], [5.321, 0.457, 7.209], [3.839, 0.466, 4.519], [3.275, 4.977, 0.034], [5.668, 1.18, 2.213], [0.058, 4.179, 5.907], [7.628, 6.417, 8.561], [7.286, 8.267, 3.164], [10.384, 8.78, 1.327], [9.906, 9.692, 4.176], [8.473, 7.667, 5.628], [1.62, 8.706, 9.618], [7.407, 9.361, 7.737], [3.683, 2.469, 8.295], [10.434, 9.403, 6.952], [8.185, 3.338, 2.092], [9.61, 8.318, 9.717], [2.258, 8.353, 6.482], [5.197, 10.82, 10.231], [4.92, 8.471, 5.132], [6.914, 10.595, 5.06], [1.566, 1.9, 5.455], [8.722, 1.01, 6.959], [3.102, 2.63, 2.613], [9.623, 1.702, 4.374], [1.851, 9.608, 3.876], [5.661, 6.127, 6.048]], "Zn": [[5.695, 9.646, 6.539], [3.814, 9.575, 3.977], [8.282, 2.951, 4.001], [1.28, 6.111, 2.892], [0.245, 1.34, 0.552], [9.038, 9.807, 0.211], [2.993, 8.986, 8.196], [6.881, 1.382, 6.294], [6.673, 7.513, 4.955], [7.444, 5.147, 2.593], [4.176, 9.886, 0.595], [3.269, 6.822, 0.35], [9.645, 0.34, 3.044], [3.885, 1.596, 1.043], [5.38, 4.644, 0.223], [5.726, 6.62, 7.997], [2.174, 3.759, 1.167], [4.771, 2.139, 3.734]]}}, "run_times": ["melt and quench on the learned potential PET-MAD-S 1.6, 6 runs (101 atoms): 1,981 to 3,466 s each on 16 vCPUs (AMD EPYC, Intel Xeon).", "r²SCAN response to a field in our DFT code, 4 runs (101 atoms): 31 to 36 s each on one H100."]}